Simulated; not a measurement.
{"formula": "Sr2(CN2)Cl2", "space_group": "C2/m", "property": "doping limits", "method": {"name": "r²SCAN supercells of the charged native defects, at one k-point, corrected for their size, and set against HSE06's band edges", "program": "VASP 6.6.1, with our DFT code for the band edges and the permittivity, and pydefect 0.10.1 for the correction", "known_error": "Where two crystals' limits differed by 0.75 eV or more, the one with the lower value had reached the higher measured carrier density in 26 of 26 p-type pairs, mostly against three oxides, and 36 of 47 n-type ones, and in wide gaps the limits can be too hopeful by 0.7 eV or more."}, "notes": ["The limits are from vacancies of Sr, C, N and Cl; the vacancy of a whole CN₂ ion; interstitial Sr, C, N and Cl; the antisites Cl on N, Cl on Sr, Cl on C, N on Sr, N on C, Sr on Cl, Sr on N, C on Cl, N on Cl and C on N. Net charges are in brackets, with any spin. With its electrons paired, each is taken at its usual charges, or, if it has none, at growing charges of both signs, up to one that is too great for it, and beyond 4 only as far as its ions' full charges lead. Unpaired electrons are tried where one of those states has a level for them. A listed state needn't be the defect's stable one anywhere in the gap, and at a high charge may include carriers that the host traps beside it. No molecular ion was calculated as an interstitial. The supercell has 56 atoms, and its images lie 11.2 Å apart. There, at one mean-value k-point, away from Γ, VASP relaxed 149 defect structures with PBEsol, and then, with r²SCAN, each defect's best at each charge that it held. A relaxation stops, often at its first step in the second functional, once it is predicted to gain under 4 meV more in the first or 8 meV in the second, and that gain is counted. One that runs out of steps may have up to 50 meV left. The size correction (after Kumagai and Oba) uses a static permittivity of 6.3 to 7.9 by axis.", "A limit is the Fermi level at which the first of these native defects costs nothing, and says nothing of whether a dopant dissolves or is shallow. The growth may be as rich in Cl as the element is at 0 K, and isn't limited by the hot gas.", "The remaining notes are on the crystal's structure and ground state.", "The gap in r²SCAN is typically 20 to 30% too narrow, by our tests."], "caution": "Some of these results are doubtful; see the notes after them.", "structure": {"cell": {"a": 9.655, "b": 4.267, "c": 7.275, "beta": 97.98}, "sites": [["Sr", "4i", 0.3179, 0, 0.2284], ["C", "2a", 0, 0, 0], ["N", "4i", 0.1151, 0, 0.946], ["Cl", "4i", 0.37, 0, 0.6488]], "relaxed_in": "r²SCAN", "starting_structure": "a measured one from the Crystallography Open Database"}, "values": {"host_band_gap_eV": 5.46, "p_type_limit_above_valence_band_eV": 2.05, "n_type_limit_below_conduction_band_eV": 0.34, "growth_for_these_limits": "the best for each doping", "are_only_lower_bounds": true}, "ground_state": {"method": "r²SCAN", "program": "our DFT code", "energy_above_hull_meV_per_atom": 0, "magnetic_order": "none"}, "notes_on_the_results": {"notes": ["Aligned by the mean electrostatic potential, HSE06's valence-band top lies 0.54 eV below r²SCAN's, and its conduction-band bottom 0.16 eV above r²SCAN's, whose gap is 4.76 eV with the supercell's settings. The chemical potentials are bounded by the crystal's competing phases, calculated in our DFT code with r²SCAN at 0 K, and by N₂ at 1000 K and 1 bar, with free energies from CODATA and the NIST-JANAF tables. Any lower form of its own formula is ignored.", "p-type limit: 2.05 eV, counted from the valence-band top into the gap. With the Fermi level there, the Cl vacancy (+) costs nothing. This is in the growth that favours p-type doping most, with chemical potentials, counted from the elements at 0 K, of −2.14 eV for Sr, 0.00 eV for C, −1.03 eV for N and −3.21 eV for Cl, in equilibrium with elemental C, N₂ gas at 1000 K and 1 bar and solid SrCl₂ from the Materials Project.", "In that growth, with the Fermi level at the valence-band top, the formation energies, in the order in which the donors would pin it, are −2.05 eV for the Cl vacancy (+), −3.67 eV for the CN₂ vacancy (2+), −3.19 eV for interstitial Sr (2+), −1.43 eV for the N vacancy (+), −4.21 eV for Sr on Cl (3+), −3.73 eV for Sr on N (3+), −0.57 eV for the CN₂ vacancy (+, spin 1/2), −1.03 eV for Sr on Cl (2+, spin 1/2), −0.75 eV for Sr on N (2+, spin 1/2), −0.62 eV for C on Cl (4+, spin 1/2), −0.37 eV for C on Cl (3+), 0.34 eV for N on C (+), 0.98 eV for C on Cl (2+, spin 1/2), 2.86 eV for interstitial N (3+), 1.91 eV for Cl on N (2+), 0.98 eV for interstitial Sr (+, spin 1/2), 2.59 eV for interstitial C (2+), 2.76 eV for interstitial N (2+, spin 1/2), 2.45 eV for C on Cl (+), 2.53 eV for Sr on Cl (+), 2.59 eV for Cl on N (+, spin 1/2), 3.14 eV for Sr on N (+, spin 1), 3.33 eV for interstitial N (+, spin 1), 7.20 eV for N on Sr (2+, spin 1/2), 3.62 eV for interstitial C (+, spin 1/2), 3.88 eV for interstitial Cl (+), 9.83 eV for Cl on Sr (2+, spin 1/2), 6.75 eV for Cl on C (+), 7.36 eV for N on Sr (+) and 9.32 eV for Cl on Sr (+). Where a defect costs more at a greater charge, by these energies it never takes that charge with the Fermi level in the gap. For a lower form of interstitial N (+, spin 1) there is only a rough estimate from PBEsol, by which it would pin the Fermi level later. Around the Cl vacancy (+), its 4 nearest Sr (at first 3.02 Å away) move about 0.2 Å outwards, its 2 nearest C (at first 3.43 Å away) move about 0.1 Å inwards, its 5 nearest N (at first 3.49 to 3.66 Å away) move about 0.05 Å inwards, and its 3 nearest Cl (at first 3.53 to 3.64 Å away) move about 0.25 Å inwards.", "n-type limit: 0.34 eV, counted from the conduction-band bottom into the gap. With the Fermi level there, the Sr vacancy (2−), N on Cl (2−) and C on N (−) cost nothing. This is in the growth that favours n-type doping most, with chemical potentials, counted from the elements at 0 K, of −1.06 eV for Sr, −0.18 eV for C, −1.48 eV for N and −3.75 eV for Cl, in equilibrium with solid SrCl₂ from the Materials Project.", "In that growth, with the Fermi level at the conduction-band bottom, the formation energies, in the order in which the acceptors would pin it, are −0.67 eV for the Sr vacancy (2−), −0.67 eV for N on Cl (2−), −0.34 eV for C on N (−), −0.31 eV for interstitial Cl (−), −0.45 eV for Cl on Sr (3−), 1.25 eV for the C vacancy (4−), 0.75 eV for the Cl vacancy (2−, spin 1/2), 0.42 eV for the Cl vacancy (−), 1.28 eV for interstitial N (3−), 1.42 eV for the C vacancy (3−, spin 1/2), 1.02 eV for interstitial N (2−, spin 1/2), 1.57 eV for the N vacancy (3−), 2.88 eV for Cl on C (5−), 1.73 eV for C on Cl (3−), 2.47 eV for Cl on C (4−, spin 1/2), 1.39 eV for the N vacancy (2−, spin 1/2), 1.62 eV for Cl on C (2−, spin 1/2), 1.84 eV for C on Cl (2−, spin 1/2), 2.87 eV for N on Sr (3−), 1.26 eV for N on Cl (−, spin 1/2), 4.21 eV for Cl on C (3−), 1.49 eV for the N vacancy (−, spin 1), 3.13 eV for Cl on Sr (2−, spin 1/2), 6.45 eV for Sr on Cl (4−, spin 1/2), 5.52 eV for Sr on N (3−), 5.58 eV for Sr on Cl (3−), 4.50 eV for N on Sr (2−, spin 1/2), 4.65 eV for Sr on N (2−, spin 1/2), 2.42 eV for Cl on C (−, spin 1), 4.95 eV for Sr on Cl (2−, spin 1/2), 2.51 eV for interstitial N (−), 2.84 eV for C on Cl (−, spin 1), 3.29 eV for the Sr vacancy (−, spin 1/2), 4.03 eV for Sr on Cl (−), 4.72 eV for Sr on N (−) and 6.74 eV for Cl on Sr (−). Where a defect costs more at a greater charge, by these energies it never takes that charge with the Fermi level in the gap. For a lower form of Cl on C (5−), N on Sr (−) and N on Sr (5−) there is only a rough estimate from PBEsol, by which each would pin the Fermi level later. Around the Sr vacancy (2−), its 3 nearest N (at first 2.62 Å away) move about 0.35 Å outwards, and its 4 nearest Cl (at first 3.02 Å away) move about 0.15 Å outwards.", "HSE06 often falls short in a gap this wide. DD-RSH-CAM, a hybrid whose exact exchange follows the crystal's screening in r²SCAN, puts the band edges 7.1 eV apart, by our DFT code and without spin–orbit coupling. With its edges in place of HSE06's, the same defects would give a p-type limit of 3.12 eV and an n-type limit of 0.93 eV. In our tests on four oxides and nitrides, published n-type limits lay within about 0.2 eV of DD-RSH-CAM's, and three p-type ones between the two hybrids'.", "The N vacancy (3+), the N vacancy (2+), interstitial C (4+), interstitial C (3+), Cl on Sr (3+), Cl on C (3+), Cl on C (2+), N on Sr (3+), Sr on N (5+), Sr on N (4+) and C on Cl (5+) are left out, since each doesn't hold that charge here, and takes electrons from the valence band or from distant atoms. Whether a defect holds a charge was tested only in PBEsol or r²SCAN, so a state that is left out might be held with the Fermi level between r²SCAN's band edge and HSE06's. One of the runs for C on Cl (5+) gave no usable energy, so a cheaper form may have been missed. A hole or an electron in a wide orbital that is made of a band's own states is taken to move with that band's edge from r²SCAN to HSE06. The formation energies above include that change, which is 0.54 eV for Cl on Sr (2+, spin 1/2).", "A self-trapped electron in the perfect crystal, which isn't counted here, costs nothing with the Fermi level 0.72 eV below the conduction-band bottom, so by this method it pins the Fermi level there first."]}, "run_times": {"this_property": ["Our DFT code, r²SCAN single point (7 atoms, 72 k-points): 5 s on 4 vCPUs (AMD EPYC).", "Our DFT code, HSE06 single point with band energies (7 atoms, 36 k-points, bands at 3 k-points): 30 s on 16 vCPUs (Intel Xeon).", "Our DFT code, r²SCAN single point with band energies (7 atoms, 162 k-points, bands at 4 k-points): 5 s on 4 vCPUs (AMD EPYC).", "Our DFT code, r²SCAN DFPT Γ-point phonons, permittivity and Born charges with their ground state (7 atoms, 72 k-points, further k-points of its own for the field's response): 8 s on 16 vCPUs (AMD EPYC).", "pydefect, finite-size charge corrections, 219 runs: 1 to 4 s each on 4 vCPUs, summing to 8.2 min.", "Our DFT code, r²SCAN DFPT permittivity and Born charges with their ground state (7 atoms, 72 k-points, further k-points of its own for the field's response): 8 s on 16 vCPUs (AMD EPYC).", "Our DFT code, RPA@r²SCAN dielectric matrix at one q-point with its ground state (7 atoms, 4 k-points, 1,332 empty bands, 150 eV screening cutoff): 9 s on 16 vCPUs (AMD EPYC).", "Our DFT code, DD-RSH-CAM single point (7 atoms, 36 k-points): 11 s on 16 vCPUs (AMD EPYC).", "Our DFT code, DD-RSH-CAM's screened stand-in single point with band energies (7 atoms, 36 k-points, bands at 3 k-points): 27 s on 16 vCPUs (Intel Xeon).", "Its runs, timed or not, include those on the perfect crystal, and any on an element, but not those behind its hull of competing phases."]}}